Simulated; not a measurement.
{"formula": "Pr5As2O10Cl", "space_group": "C2/m", "property": "electronic permittivity and Born charges", "method": {"name": "HSE06 perturbation theory, with the ions held, on the structure from r²SCAN", "program": "our DFT code", "known_error": "In our tests of HSE06 on 19 crystals without moments, the electronic permittivity was typically 2% from the measured one, and at worst 35% too low, but no tested crystal had 4f in the core."}, "notes": ["The indices and the reflectance, at normal incidence, hold well below the gap and above the vibrations, and the polarisability is by Clausius and Mossotti's relation. A single permittivity is a mean over directions, and the single index and the reflectance follow from the mean electronic permittivity. The principal indices are listed lowest first, and the birefringence is their spread.", "Tensors have x along a and y in the plane of a and b, and a Born tensor is that of the atom at its site's listed position, with a row for each direction of the field. An element's sites are numbered in the structure's order.", "The structure's stability wasn't tested in HSE06.", "The remaining notes are on the crystal's structure and ground state.", "Pr is calculated as trivalent, with its 4f electrons held in the core, so their moment and levels are left out. Its PAW file is pslibrary's, regenerated with an added f projector that was set by agreement with VASP.", "Pr's filled 4f level can really lie above the anions' bands, and narrow the gap greatly.", "The gap in r²SCAN is usually too narrow, unless a real 4f level lies inside it."], "caution": "Some of these results are doubtful; see the notes after them.", "values": {"electronic_permittivity": 3.89, "refractive_index": 1.97, "principal_refractive_indices": [1.923, 1.98, 2.008], "birefringence": 0.085, "reflectance_below_the_gap": 0.107, "electronic_polarisability_Å3_per_formula_unit": 34.6, "electronic_permittivity_tensor": [[3.93, 0, 0.15], [0, 3.92, 0], [0.15, 0, 3.8]], "born_charges_e": [{"site": "Pr1", "mean": 4.02, "tensor": [[4.46, 0, -0.09], [0, 3.48, 0], [-0.04, 0, 4.14]]}, {"site": "Pr2", "mean": 3.88, "tensor": [[3.83, 0, -0.01], [0, 4.28, 0], [-0.04, 0, 3.54]]}, {"site": "Pr3", "mean": 4.09, "tensor": [[4.24, 0, 0.35], [0, 3.9, 0], [0.53, 0, 4.14]]}, {"site": "As", "mean": 2.68, "tensor": [[2.91, 0, 0.58], [0, 2.77, 0], [0.48, 0, 2.35]]}, {"site": "O1", "mean": -2.27, "tensor": [[-3.93, 0, 0.28], [0, -1.12, 0], [-0.22, 0, -1.75]]}, {"site": "O2", "mean": -2.54, "tensor": [[-2.46, 0.01, -0.21], [0.07, -2.75, 0.11], [-0.26, 0.16, -2.41]]}, {"site": "O3", "mean": -2.29, "tensor": [[-1.82, 0.4, -0.37], [0.15, -2.68, 0.81], [-0.12, 0.45, -2.37]]}, {"site": "Cl", "mean": -1.48, "tensor": [[-1.44, 0, -0.01], [0, -1.39, 0], [0.06, 0, -1.59]]}]}, "structure": {"cell": {"a": 12.607, "b": 5.738, "c": 9.162, "beta": 116.93}, "sites": [["Pr", "2a", 0, 0, 0], ["Pr", "4i", 0.2515, 0, 0.8687], ["Pr", "4i", 0.5023, 0, 0.2944], ["As", "4i", 0.2165, 0, 0.3901], ["O", "4i", 0.3574, 0, 0.3936], ["O", "8j", 0.1197, 0.2539, 0.9158], ["O", "8j", 0.143, 0.2322, 0.2485], ["Cl", "2c", 0, 0, 0.5]], "relaxed_in": "r²SCAN", "starting_structure": "a calculated one from the Materials Project"}, "ground_state": {"method": "r²SCAN", "program": "our DFT code", "energy_above_hull_meV_per_atom": 0, "magnetic_order_without_4f_moments": "none"}, "notes_on_the_results": {"notes": ["The field's k-mesh was a little too coarse. So HSE06's response is corrected by two thirds of the change that r²SCAN shows from that mesh to a converged one, since HSE06's electronic permittivity changed by about that share in our tests. Uncorrected, the mean electronic permittivity is 3.86."]}, "run_times": {"this_property": ["Our DFT code, HSE06 single point (18 atoms, 12 k-points): 82 s on 16 vCPUs (AMD EPYC).", "Our DFT code, HSE06 DFPT permittivity and Born charges with their ground state (18 atoms, 12 k-points): 12 min on 16 vCPUs (AMD EPYC).", "Our DFT code, r²SCAN DFPT permittivity and Born charges with their ground state (18 atoms, 12 k-points): 74 s on 16 vCPUs (AMD EPYC).", "Our DFT code, r²SCAN DFPT permittivity and Born charges with their ground state (18 atoms, 36 k-points, 96-point k-mesh for the field's response in a reduced basis): 12 min on 4 vCPUs (Intel Xeon Platinum 8375C).", "Together these used 4.6 vCPU-hours."]}}